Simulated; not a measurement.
{"formula": "BeP2O6", "space_group": "C222_1", "property": "refractive index and optical absorption", "method": {"name": "r²SCAN by independent particles, moved to HSE06's gap, without excitons, local fields, phonons or spin–orbit coupling", "program": "dft", "known_error": "In our tests on 54 crystals with direct gaps over 1.2 eV, it missed the refractive index measured below the gap by 3% on average, while Abbe numbers were about a quarter too high, and absorption near the edge was often only half the measured."}, "notes": ["The onsets share the error of HSE06's gap. In our tests on 19 crystals other than halides to which it gave over 6 eV, HSE06 missed the measured gap, mostly an edge of absorption, by 0.65 eV on average, and was usually too narrow.", "The remaining notes are on the crystal's structure and ground state.", "A real form can lie above another if it is made at high pressure or temperature. DFT can also misrank two forms, as r²SCAN puts rutile above anatase, and hcp Co above bcc.", "The gap in r²SCAN is typically 20 to 30% too narrow, by our tests."], "structure": {"cell": {"a": 10.16, "b": 9.907, "c": 9.063}, "sites": [["Be", "8c", 0.0948, 0.2391, 0.0432], ["P", "4a", 0.9123, 0, 0], ["P", "4b", 0, 0.4446, 0.25], ["P", "8c", 0.2332, 0.3778, 0.7899], ["O", "8c", 0.015, 0.1295, 0.5085], ["O", "8c", 0.0242, 0.3713, 0.1098], ["O", "8c", 0.1173, 0.4559, 0.7112], ["O", "8c", 0.1834, 0.2829, 0.9034], ["O", "8c", 0.1867, 0.0002, 0.3632], ["O", "8c", 0.1856, 0.1795, 0.1706]], "relaxed_in": "r²SCAN", "starting_structure": "a measured one from the Crystallography Open Database"}, "values": {"refractive_index_at_long_wavelengths": 1.52, "electronic_permittivity": 2.3, "refractive_index_at_589_nm": 1.53, "refractive_index_at_589_nm_by_polarisation": {"along a": 1.52, "along b": 1.53, "along c": 1.53}, "birefringence_at_long_wavelengths": 0.015, "birefringence_at_589_nm": 0.016, "abbe_number": 91, "onset_of_direct_absorption_at_1_per_μm_eV": 8.97, "onset_above_band_gap_eV": 1.04, "onset_of_direct_absorption_at_10_per_μm_eV": 9.9, "direct_absorption_at_589_nm_per_μm": 0, "efficiency_of_an_ideal_solar_cell_0.5_μm_thick_by_direct_absorption_percent": 0.0}, "ground_state": {"method": "r²SCAN", "program": "dft", "energy_above_hull_meV_per_atom": 11, "magnetic_order": "none"}, "notes_on_the_results": {"notes": ["Every transition is moved up by 1.21 eV, which makes the least direct gap 8.13 eV, as in HSE06. The band gap in HSE06 is 7.93 eV, and without phonons nothing is absorbed between the two.", "The transition across r²SCAN's least direct gap, at Γ, is weak: its Kane energy 2|p|²/m is 0.09 eV, as a mean over polarisations (0.00 along a, 0.00 along b and 0.26 along c). The first transition at that point whose mean Kane energy is 1 eV or more lies 1.41 eV higher.", "Direct absorption that is under 1 per μm, but can still matter in a thick piece, begins at the least direct gap of 8.13 eV.", "Some polarisation reaches 1 per μm at 8.92 eV, and at 9.17 eV all of them do, a spread of 0.26 eV. By axis, it is first reached at 8.92 eV along a, 9.17 eV along b and 9.03 eV along c.", "Up to 15 eV, the mean ε₂, smoothed, has a peak of 3.2 at 11.6 eV.", "The remaining notes are on the crystal's structure and ground state.", "The crystal lies 11 meV per atom above another structure of this formula, a measured one (COD 1007017) in space group P2_1/c."]}, "run_times": {"this_property": ["HSE06 single point with band energies (36 atoms, 16 k-points, bands at 3 k-points): 48 s on 16 vCPUs (AMD EPYC).", "r²SCAN single point with independent-particle optics, 2 runs (36 atoms, 36 k-points): 55 s (1 k-point for the optics, 76 empty bands) and 12 min (115 empty bands) on 4 vCPUs (AMD EPYC).", "Together these used 64 vCPU-minutes."]}}